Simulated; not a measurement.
{"formula": "CoNi15Al4", "space_group": "P4/mmm", "property": "plasma frequency and Fermi velocity", "method": {"name": "r²SCAN", "program": "The DFT code and BoltzTraP2 26.3.1", "known_error": "In our tests on 28 metals, its plasma frequencies missed the measured ones by 13% in the median and were mostly too high, most of all in the magnets Fe and FeSn, at 1.7 and 2.6 times the measured."}, "notes": ["BoltzTraP2 interpolated the bands from 1600 irreducible k-points. The sums over the Fermi surface are at 300 K, without spin–orbit coupling. The plasma frequency is Drude's, unscreened. All electrons are taken to have one mean free path λ, which isn't calculated. Correlations that make electrons heavier are left out.", "These are the figures of the magnetic order that is given, and can change much with that order.", "The remaining notes are on the crystal's structure and ground state.", "r²SCAN puts the magnetic metals Cr, Fe and Co too low in energy beside many of their compounds, so one that has been made can seem unstable, most of all where that element is among its competing phases.", "r²SCAN can give a metal moments that are too large, or that the real one lacks, and can choose the wrong order."], "values": {"plasma_frequency_eV": 3.74, "rms_fermi_velocity_1e5_m_per_s": 3.27, "resistivity_times_mean_free_path_1e-16_ohm_m2": 13.4, "lowest_plasma_frequency_eV": 2.93, "highest_plasma_frequency_eV": 4.09, "resistivity_times_mean_free_path_along_best_axis_1e-16_ohm_m2": 11.3, "resistivity_times_mean_free_path_along_worst_axis_1e-16_ohm_m2": 21.2, "spin_polarisation_of_current_percent": 27}, "structure": {"cell": {"a": 3.516, "c": 17.628}, "sites": [["Co", "1a", 0, 0, 0], ["Ni", "1c", 0.5, 0.5, 0], ["Ni", "2e", 0, 0.5, 0.5], ["Ni", "2h", 0.5, 0.5, 0.1987], ["Ni", "2h", 0.5, 0.5, 0.3995], ["Ni", "4i", 0, 0.5, 0.0978], ["Ni", "4i", 0, 0.5, 0.2993], ["Al", "2g", 0, 0, 0.1998], ["Al", "2g", 0, 0, 0.3999]], "relaxed_in": "r²SCAN", "starting_structure": "a calculated one from the Alexandria database"}, "ground_state": {"method": "r²SCAN", "program": "dft", "energy_above_hull_meV_per_atom": 5, "magnetic_order": "ferromagnetic"}, "notes_on_the_results": {"notes": ["The plasma frequency is 4.09 eV in the ab plane and 2.93 along c, with a root mean square of 3.74.", "The resistivity times λ is 11.3 × 10⁻¹⁶ Ω m² in the ab plane and 21.2 along c, with a harmonic mean of 13.4.", "The mean plasma frequency is 2.98 eV for the majority spin and 2.26 eV for the minority spin, which add in squares. In these sums the two spins have 0.12 and 0.43 states per eV and atom, with root-mean-square velocities of 5.65 and 2.23 × 10⁵ m/s. With one relaxation time, the current's spin polarisation is 27%, in favour of the majority spin."]}, "run_times": {"this_property": ["r²SCAN single point with band energies, 22 runs (20 atoms, 968 k-points, spin-polarised): from 69 s (bands at 56 k-points) to 3.2 min (bands at 229 k-points) on 16 vCPUs, summing to 43 min.", "BoltzTraP2, band interpolation and Boltzmann transport, 5 runs (20 atoms): from 5 s (32 bands, 56 irreducible k-points) to 31 s (33 bands, 1,600 irreducible k-points) on 4 vCPUs (AMD EPYC), summing to 61 s.", "Together these used 12 vCPU-hours."]}}